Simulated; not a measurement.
{"material": "amorphous Sb₅₀Ge₆Te₂₈S₁₆", "family": "selector and phase-change alloys", "design": {"base": "Sb", "second": "Ge", "second_percent": 6, "third": "S", "third_percent": 16, "fourth": "Te", "fourth_percent": 28}, "nominal_atomic_percent": {"Ge": 6.0, "S": 16.0, "Sb": 50.0, "Te": 28.0}, "method": "One cell of this glass, which learned potentials quenched from the melt and DFT then relaxed. One cell's values scatter about the glass's. The melts were cooled under a load, which was chosen to bring six trial glasses near their measured densities. So fast a quench leaves more disorder than a real glass has, and the composition may really crystallise or unmix. VASP then calculated the cells in r²SCAN+rVV10 at one k-point, without spin. A cell counts as relaxed if no force is over 0.15 eV/Å. A learned potential proposes how the ions follow a strain or a field, and directions in which it slides are pinned. That can leave one cell's modulus a fifth too high. The moduli are Voigt's averages, an upper bound. Neighbours are counted within 0.4 Å of the sum of their covalent radii but not across four-membered rings, and their means are over the atoms. The mean bond length averages each kind of bond's median. The formation energy is from the elements' crystals and molecules, whose runs had their own cutoff and k-meshes, with no correction. The electrons' responses are plain r²SCAN's. The spectrum is of independent electrons on a finer mesh, with the empty bands raised by HSE06's shift. Tauc's line is fitted where α is 100,000 to 400,000 per cm. The index is at 1550 nm, from that spectrum alone. The index leaves out the defects' absorption, below the Tauc gap or under 0.25 eV in r²SCAN. A nearly gapless cell's index can be a fifth from the others'.", "check_against_measurements": {"summary": "Against measurements on chalcogenide films and glasses, this method's mean error, and its root-mean-square error in a change, were: density 3% low and 4% (32 cases, and 1 with no value); Young's modulus 14% low and 20% (32 cases); index 7% high and 11% (18 cases); dielectric constant κ 4% high and 24% (8 cases, and 2 with no value); Tauc gap 22% low and 29% (27 cases). Over amorphous materials of all sorts, they were 1% high and 2% for 50 bond lengths, and 1% high and 13% for 53 coordination numbers. Between like materials the Tauc gap did no better than predicting no change. There were too few cases to judge dielectric constant κ. No formation energy or thermal conductivity was compared.", "properties": {"density": {"bar": "met", "least_change_taken_as_resolved": "10%"}, "Young's modulus": {"bar": "missed, with an error in a change of 20%, against a bar of 13% and 44% for predicting no change", "least_change_taken_as_resolved": "22%"}, "refractive index": {"bar": "missed, with an error in a change of 11%, against a bar of 3.5% and 22% for predicting no change", "least_change_taken_as_resolved": "13%"}, "mean bond length": {"bar": "missed, with an error in a change of 2.7% among films, against a bar of 2% and 22% for predicting no change", "least_change_taken_as_resolved": "4%"}, "mean coordination number": {"bar": "missed, with an error in a change of 13% (15% among films), against a bar of 10% and 69% for predicting no change", "least_change_taken_as_resolved": "17%"}}, "failed": {"Tauc gap, between like materials": "an error in a change of 29%, against a bar of 9% and 24% for predicting no change"}}, "atoms_in_the_cell": {"Ge": 6, "S": 16, "Sb": 50, "Te": 28}, "density_g_per_cm3": 5.376, "youngs_modulus_gpa": 20.902, "mean_coordination": 2.74, "mean_bond_length_angstrom": 2.753, "formation_energy_ev_per_atom": -0.011, "static_dielectric_constant": 26.725, "refractive_index": 4.342, "tauc_gap_ev": 0.819, "bulk_modulus_gpa": 16.961, "shear_modulus_gpa": 8.073, "electronic_dielectric_constant": 15.072, "hse06_gap_between_levels_at_gamma_ev": 0.939, "failures": [], "structure_from_the_learned_potential": {"cubic_cell_side_angstrom": 14.62, "positions_angstrom": {"Ge": [[4.358, 13.286, 3.599], [12.557, 3.026, 12.792], [11.879, 14.214, 5.411], [7.453, 12.546, 2.537], [1.028, 10.813, 13.9], [10.147, 8.702, 9.216]], "S": [[5.439, 11.944, 1.742], [6.634, 10.031, 4.47], [2.187, 10.598, 11.985], [4.745, 9.244, 7.368], [12.693, 5.232, 12.943], [2.528, 10.285, 0.88], [0.202, 12.892, 9.872], [2.763, 3.729, 7.172], [13.684, 0.625, 3.007], [7.572, 11.439, 7.787], [12.465, 9.074, 9.084], [8.734, 14.298, 9.682], [10.475, 13.975, 7.122], [9.016, 10.905, 2.055], [10.514, 13.421, 3.788], [13.634, 2.043, 14.5]], "Sb": [[8.977, 6.007, 0.192], [13.35, 9.149, 6.793], [4.563, 9.04, 3.56], [7.226, 1.276, 3.404], [8.794, 3.855, 2.07], [4.575, 1.518, 2.335], [11.648, 10.559, 13.972], [11.971, 6.741, 3.928], [6.656, 7.53, 1.115], [7.24, 12.591, 10.814], [4.782, 2.819, 6.002], [4.107, 7.258, 5.81], [10.063, 8.245, 11.836], [4.354, 3.497, 10.782], [13.546, 4.626, 2.749], [4.483, 3.709, 0.438], [4.428, 14.214, 0.204], [2.873, 1.466, 9.345], [11.795, 0.405, 8.999], [9.55, 4.242, 10.484], [3.937, 5.394, 8.61], [8.526, 8.66, 3.059], [0.625, 4.071, 5.027], [1.501, 1.563, 2.914], [7.122, 1.509, 9.445], [12.191, 2.152, 1.844], [5.032, 0.474, 7.689], [4.339, 8.568, 10.885], [12.489, 2.23, 5.548], [1.66, 12.5, 7.919], [9.978, 11.161, 8.172], [0.075, 10.54, 10.671], [6.266, 5.126, 2.759], [11.629, 11.261, 3.631], [1.005, 11.031, 2.723], [6.779, 13.464, 4.955], [11.02, 2.958, 7.923], [3.345, 13.999, 11.293], [9.021, 12.512, 13.063], [13.737, 4.112, 9.041], [7.947, 6.304, 11.888], [11.925, 5.843, 10.644], [6.77, 4.462, 7.423], [1.962, 13.676, 1.551], [0.194, 13.368, 13.895], [8.176, 9.759, 13.512], [6.894, 6.358, 5.276], [2.113, 4.807, 12.039], [2.214, 7.057, 1.914], [7.108, 9.177, 6.889]], "Te": [[8.252, 14.574, 1.089], [14.222, 2.103, 11.036], [3.924, 6.778, 13.067], [3.033, 5.056, 3.747], [1.256, 6.215, 9.702], [6.617, 7.41, 9.638], [10.027, 4.782, 4.57], [5.549, 10.42, 12.694], [11.375, 12.0, 11.523], [13.892, 8.896, 13.861], [10.089, 2.322, 12.641], [14.192, 0.925, 7.459], [12.53, 12.837, 0.822], [1.367, 9.615, 8.199], [2.85, 1.785, 13.627], [3.024, 11.167, 4.744], [0.507, 5.292, 0.577], [4.137, 12.107, 9.28], [7.038, 3.412, 14.022], [13.64, 12.168, 5.516], [10.93, 7.778, 1.374], [13.678, 6.041, 6.507], [5.982, 0.231, 11.953], [10.388, 9.634, 5.743], [2.285, 0.357, 5.291], [9.945, 6.432, 7.992], [8.443, 2.205, 6.748], [0.444, 8.265, 3.741]]}}, "structure_relaxed_by_dft": {"cubic_cell_side_angstrom": 14.854, "positions_angstrom": {"Ge": [[4.564, 13.401, 3.68], [12.72, 3.147, 12.898], [11.916, 14.574, 5.436], [7.585, 12.604, 2.51], [1.054, 10.963, 14.193], [10.283, 8.894, 9.365]], "S": [[5.437, 12.133, 1.864], [6.825, 10.125, 4.545], [2.178, 10.695, 12.259], [4.815, 9.359, 7.418], [12.874, 5.363, 13.014], [2.527, 10.315, 0.947], [0.168, 12.896, 10.025], [2.74, 3.776, 7.397], [13.73, 0.828, 2.833], [7.692, 11.644, 7.851], [12.601, 9.385, 9.218], [8.734, 14.48, 9.724], [10.561, 14.302, 7.175], [9.101, 10.978, 1.941], [10.688, 13.624, 3.766], [13.802, 2.21, 14.633]], "Sb": [[9.212, 5.889, 0.168], [13.51, 9.188, 6.945], [4.778, 9.207, 3.603], [7.321, 1.171, 3.259], [9.006, 3.856, 2.238], [4.588, 1.488, 2.393], [11.815, 10.87, 14.325], [12.304, 6.751, 3.943], [6.976, 7.484, 1.18], [7.308, 12.77, 10.924], [5.062, 2.857, 6.185], [4.307, 7.378, 5.841], [10.205, 8.495, 12.033], [4.326, 3.526, 10.842], [13.999, 4.656, 2.878], [4.683, 3.717, 0.557], [4.415, 14.452, 0.226], [2.786, 1.436, 9.534], [11.966, 0.374, 9.106], [9.558, 4.404, 10.678], [3.845, 5.56, 8.742], [8.859, 8.742, 3.048], [1.066, 4.158, 5.452], [1.252, 1.62, 2.354], [7.127, 1.461, 9.413], [12.359, 2.507, 1.717], [4.924, 0.469, 7.798], [4.404, 8.65, 11.162], [12.916, 2.232, 5.767], [1.689, 12.508, 8.119], [10.129, 11.37, 8.293], [0.073, 10.569, 10.892], [6.517, 5.143, 2.939], [11.977, 11.567, 3.762], [1.049, 10.968, 2.842], [7.049, 13.631, 4.917], [11.304, 2.97, 8.063], [3.358, 14.213, 11.48], [9.142, 12.631, 13.186], [13.695, 4.161, 9.179], [8.099, 6.52, 12.145], [11.981, 5.947, 10.758], [6.886, 4.571, 7.639], [1.973, 13.774, 1.688], [0.295, 13.551, 14.207], [8.251, 9.87, 13.702], [7.118, 6.438, 5.458], [2.22, 4.923, 12.261], [2.348, 7.004, 1.95], [7.21, 9.358, 7.064]], "Te": [[8.297, 14.611, 0.968], [14.284, 2.121, 11.122], [4.112, 6.784, 13.331], [3.236, 4.987, 3.76], [1.481, 6.537, 10.028], [6.73, 7.594, 9.856], [10.397, 4.751, 4.679], [5.632, 10.549, 12.915], [11.578, 12.154, 11.787], [14.04, 9.174, 14.325], [10.213, 2.518, 12.828], [14.41, 0.658, 7.602], [12.833, 13.113, 0.879], [1.388, 9.654, 8.482], [3.022, 1.87, 13.842], [3.132, 11.246, 4.846], [0.42, 5.542, 0.565], [4.176, 12.27, 9.506], [7.231, 3.403, 14.332], [13.858, 12.8, 5.567], [11.106, 7.764, 1.363], [13.696, 6.374, 6.735], [6.014, 0.194, 12.039], [10.651, 9.919, 5.871], [1.862, 1.374, 5.1], [9.923, 6.641, 8.165], [8.107, 2.241, 6.576], [0.715, 8.26, 3.888]]}}, "run_times": ["melt and quench on a learned NEP in LAMMPS, and an anneal on PET-MAD-S 1.6, 6 runs (100 atoms): 1,234 to 1,590 s each on 4 vCPUs (AMD EPYC).", "r²SCAN+rVV10 relaxation in VASP, 6 runs (100 atoms): 895 to 1,556 s each on 16 vCPUs (AMD EPYC, Intel Xeon).", "r²SCAN response to a field in VASP, 3 runs (100 atoms): 2,822 to 8,362 s each on 16 vCPUs (AMD EPYC, Intel Xeon).", "r²SCAN+rVV10 force constants in VASP, 3 runs (100 atoms): 929 to 1,423 s each on 16 vCPUs (AMD EPYC, Intel Xeon).", "r²SCAN+rVV10 elastic constants in VASP, 6 runs (100 atoms): 1,201 to 1,888 s each on 16 vCPUs (AMD EPYC, Intel Xeon).", "HSE06 levels in VASP, 4 runs (100 atoms): 171 to 256 s each on 16 vCPUs (AMD EPYC, Intel Xeon).", "r²SCAN optical spectrum in VASP, 4 runs (100 atoms): 407 to 1,268 s each on 16 vCPUs (AMD EPYC, Intel Xeon).", "r²SCAN response to a field in VASP, with no result: 18,796 s on 16 vCPUs (AMD EPYC)."]}